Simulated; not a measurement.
{"formula": "Cs2Li14Pb3O14", "space_group": "Immm", "property": "elastic stiffness", "method": {"name": "r²SCAN, from the stresses under strains of about 1% with the atoms relaxed, at 0 K", "program": "dft", "known_error": "In our tests of r²SCAN on semiconductors and insulators without moments, the bulk modulus was typically 6% from the measured one (167 crystals), and the shear modulus 4%, mostly too high (57)."}, "notes": ["The constants are the independent ones, in Voigt's notation, with x along a and y in the plane of a and b.", "The first three moduli are a polycrystal's, as Hill's means of Reuss's and Voigt's bounds, and they give the sound speeds and the Debye temperature. The hydrostatic bulk modulus is a single crystal's, in the limit of zero pressure. The minimum conductivity is Cahill's estimate of what vibrations alone would carry in the same solid fully disordered, at high temperature, and isn't the crystal's.", "An elastically stable crystal can still have unstable vibrations.", "The values leave out spin–orbit coupling.", "The remaining notes are on the crystal's structure and ground state.", "The gap in r²SCAN is typically 20 to 30% too narrow, by our tests."], "values": {"bulk_modulus_GPa": 80.9, "shear_modulus_GPa": 47.9, "young_modulus_GPa": 120, "poisson_ratio": 0.25, "elastically_stable": true, "elastic_constants_GPa": {"C11": 173, "C12": 53.9, "C13": 58.4, "C22": 126, "C23": 37.2, "C33": 143, "C44": 43.9, "C55": 58.2, "C66": 42.3}, "density_g_per_cm3": 5.29, "hydrostatic_bulk_modulus_GPa": 79.5, "bulk_modulus_bounds_GPa": [79.5, 82.3], "shear_modulus_bounds_GPa": [47.4, 48.3], "universal_anisotropy_index": 0.14, "bulk_over_shear_modulus": 1.69, "young_moduli_along_x_y_z_GPa": [136, 106, 120], "linear_compressibilities_along_x_y_z_per_TPa": [2.53, 5.51, 4.54], "longitudinal_sound_speed_km_per_s": 5.23, "transverse_sound_speed_km_per_s": 3.01, "mean_sound_speed_km_per_s": 3.34, "debye_temperature_K": 441, "minimum_lattice_thermal_conductivity_W_per_m_K": 1.2}, "structure": {"cell": {"a": 7.323, "b": 7.994, "c": 12.95}, "sites": [["Cs", "4e", 0.2665, 0, 0], ["Li", "4g", 0, 0.3432, 0], ["Li", "8l", 0, 0.3543, 0.2683], ["Li", "16o", 0.2273, 0.3451, 0.1352], ["Pb", "2c", 0.5, 0.5, 0], ["Pb", "4i", 0, 0, 0.2298], ["O", "4f", 0.2056, 0.5, 0], ["O", "8l", 0, 0.1847, 0.3722], ["O", "8l", 0, 0.2208, 0.1318], ["O", "8m", 0.2908, 0, 0.2506]], "relaxed_in": "r²SCAN", "starting_structure": "a calculated one from the Materials Cloud three-dimensional crystals database, as copied in the data set Massive Atomic Diversity"}, "ground_state": {"method": "r²SCAN", "program": "dft", "energy_above_hull_meV_per_atom": 0, "magnetic_order": "none"}, "run_times": {"this_property": ["r²SCAN relaxation in a fixed cell for the elastic constants, 7 runs (33 atoms, 48 k-points): from 11 s (2 steps) to 22 s (5 steps) on 16 vCPUs (AMD EPYC), summing to 2.1 min."]}}